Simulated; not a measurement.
{"material": "monolayer α-In₂Se₃ (octahedral In down) on Bi(0001)", "family": "contacts to monolayer semiconductors", "design": {"channel": "octa-down-In2Se3", "contact": "Bi", "face": null}, "system": "monolayer α-In₂Se₃ (octahedral In down) on Bi(0001)", "channel": "α-In₂Se₃ (octahedral In down)", "contact": "Bi", "contact_structure": "arsenic type", "contact_face": "(0001)", "method": "One unstrained sheet on a slab of the contact, relaxed in r²SCAN+rVV10 by our DFT code, with 0.1 eV of Gaussian smearing, from a structure that the learned potential PET-MAD had chosen and relaxed. The free sheet's HSE06 band edges, with spin–orbit shifts from r²SCAN in VASP, are placed by the electrostatic potential at the sheet's innermost atoms. The values are the cells' weighted mean.", "check_against_measurements": {"summary": "Against published spectra of 18 monolayers on clean conductors (such as those of Bruix et al.), hole barriers were 0.20 eV off (root mean square, and 0.64 at worst), and the change from one channel to another 0.13 eV off, while three monolayer transistors' electron barriers (Xing et al. and Liu et al.) were 0.16 to 0.63 eV under the calculated ones. The change from one contact to another is much less sure: in those spectra it was 0.23 eV off, no better than predicting no change (0.20), and in devices, mostly of thicker flakes that were calculated as one sheet, it was 0.34 eV off against 0.42, a gain that rests on one laboratory's series, with only 5 of 14 large calculated changes measured at half their size or more. One more measured contact gave no result, as its relaxation didn't settle. A later comparison, with one spectrum each of MoSSe, WSSe, PtTe₂, phosphorene, arsenene and PbI₂ (such as that of Sakano et al.), was worse: their hole barriers were 0.38 eV off (0.73 for phosphorene), and a change of channel 0.41 eV, against 0.73 for predicting none. Beyond those, only the dichalcogenides of Mo and W, PtSe₂, InSe and GaSe were compared. The other properties, the metallic compounds and most of the other contacts weren't.", "properties": {"electron barrier": {"bar": "missed, with an error of 0.23 eV in a change of contact in spectra, against 0.20 for predicting no change, though it met the bar in devices and, over all the spectra, for a change of channel", "least_change_taken_as_resolved": "0.45 eV"}, "hole barrier": {"bar": "missed, with an error of 0.23 eV in a change of contact in spectra, against 0.20 for predicting no change, though it met the bar in devices and, over all the spectra, for a change of channel", "least_change_taken_as_resolved": "0.45 eV"}}, "failed": {"a barrier's change between two contacts, against spectra": "an error in a change of 0.23 eV, against a bar of 0.40 and 0.20 for predicting no change, though it beat that against devices"}}, "limits": "This is an ideal, clean and static contact to an undoped sheet, unlike a metal that is evaporated straight onto one. The free sheet's edges are moved rigidly, which leaves out the contact's screening of the gap and the mixing of their states. Barriers read from transistors can be far lower. Only pure Fe, Co and Ni have spin, and no charge density wave is looked for, though a contact's free top layer can relax into one. The sheet can shift one thin slab's work function by up to about 0.3 eV.", "notes": ["its edges are moved with the potential at its middle, so once carriers enter a band that lies on one side, the barriers can be off by about 0.3 eV"], "caution": "Some of these results are doubtful; see the notes after them.", "definitions": "The electron barrier is the sheet's conduction edge less the Fermi level, and the hole barrier the Fermi level less its valence edge. The spacing is between the two facing planes of atoms. The work of separation parts the two without letting either relax.", "free_sheet": {"structure": "α", "lattice_A": [4.028, 4.028], "ionisation_energy_eV": 6.893, "electron_affinity_eV": 5.355}, "values": {"electron_barrier_eV": -0.421, "hole_barrier_eV": 1.959, "work_function_of_slab_underside_eV": 4.222, "vacuum_level_change_on_adding_sheet_eV": -0.422, "rigid_work_of_separation_J_per_m2": 0.333, "spacing_between_outer_planes_A": 3.126}, "cells": [{"contact_thickness": "6 planes", "contact_strains": [0.0105, 0.0105], "area_A2": 126.45, "weight": 0.5, "values": {"electron_barrier_eV": -0.409, "hole_barrier_eV": 1.947, "work_function_of_slab_underside_eV": 4.24, "vacuum_level_change_on_adding_sheet_eV": -0.428, "rigid_work_of_separation_J_per_m2": 0.333, "spacing_between_outer_planes_A": 3.116}, "largest_force_eV_per_A": 0.027, "structure_from_learned_potential": {"cell_A": [[12.083, 0.0, 0.0], [-6.042, 10.465, 0.0], [0.0, 0.0, 33.656]], "symbols": ["Se", "In", "Se", "In", "Se", "Se", "In", "Se", "In", "Se", "Se", "In", "Se", "In", "Se", "Se", "In", "Se", "In", "Se", "Se", "In", "Se", "In", "Se", "Se", "In", "Se", "In", "Se", "Se", "In", "Se", "In", "Se", "Se", "In", "Se", "In", "Se", "Se", "In", "Se", "In", "Se", "Bi", "Bi", "Bi", "Bi", "Bi", "Bi", "Bi", "Bi", "Bi", "Bi", "Bi", "Bi", "Bi", "Bi", "Bi", "Bi", "Bi", "Bi", "Bi", "Bi", "Bi", "Bi", "Bi", "Bi", "Bi", "Bi", "Bi", "Bi", "Bi", "Bi", "Bi", "Bi", "Bi", "Bi", "Bi", "Bi", "Bi", "Bi", "Bi", "Bi", "Bi", "Bi"], "positions_A": [[10.177, 0.334, 26.629], [10.171, 2.674, 25.43], [10.183, 2.641, 22.909], [12.202, 1.459, 21.213], [10.156, 0.361, 19.848], [8.157, 3.836, 26.651], [8.182, 6.172, 25.44], [8.153, 6.19, 22.92], [10.181, 4.994, 21.38], [8.165, 3.909, 19.943], [6.156, 7.346, 26.632], [6.154, 9.666, 25.384], [6.16, 9.641, 22.856], [8.215, 8.503, 21.231], [6.2, 7.358, 19.868], [14.215, 0.354, 26.613], [14.214, 2.68, 25.381], [14.219, 2.656, 22.855], [16.243, 1.516, 21.19], [14.236, 0.338, 19.839], [12.206, 3.818, 26.647], [12.208, 6.15, 25.436], [12.235, 6.166, 22.915], [14.199, 4.956, 21.209], [12.134, 3.802, 19.937], [10.202, 7.335, 26.656], [10.185, 9.647, 25.392], [10.211, 9.668, 22.868], [12.254, 8.504, 21.239], [10.246, 7.29, 19.963], [18.249, 0.343, 26.615], [18.244, 2.669, 25.385], [18.234, 2.686, 22.86], [20.241, 1.542, 21.205], [18.259, 0.35, 19.841], [16.232, 3.838, 26.61], [16.25, 6.163, 25.382], [16.213, 6.176, 22.855], [18.199, 5.036, 21.234], [16.222, 3.841, 19.835], [14.239, 7.319, 26.63], [14.211, 9.634, 25.383], [14.238, 9.663, 22.855], [16.229, 8.489, 21.168], [14.22, 7.278, 19.861], [-0.024, -0.011, 16.828], [4.304, 1.493, 16.858], [0.869, 4.517, 16.774], [-2.632, 7.483, 16.75], [8.642, 2.957, 16.774], [5.154, 5.989, 16.826], [1.731, 8.984, 16.819], [2.595, 6.522, 15.218], [6.839, 7.978, 15.218], [9.505, 0.469, 15.209], [6.016, 3.479, 15.262], [-0.865, 9.498, 15.247], [1.724, 1.983, 15.261], [-1.733, 4.978, 15.209], [4.316, 8.471, 12.722], [-3.452, 9.966, 12.722], [-0.863, 2.492, 12.722], [7.768, 5.482, 12.722], [6.905, 0.997, 12.722], [3.452, 3.986, 12.722], [0.0, 6.976, 12.722], [0.863, 4.485, 11.142], [5.179, 5.98, 11.142], [1.726, 8.97, 11.142], [4.316, 1.495, 11.142], [-2.589, 7.475, 11.142], [0.0, 0.0, 11.142], [8.631, 2.99, 11.142], [2.589, 6.478, 8.589], [6.905, 7.973, 8.589], [9.494, 0.498, 8.589], [6.042, 3.488, 8.589], [-0.863, 9.468, 8.589], [1.726, 1.993, 8.589], [-1.726, 4.983, 8.589], [-0.863, 2.492, 7.0], [3.452, 3.986, 7.0], [0.0, 6.976, 7.0], [-3.452, 9.966, 7.0], [7.768, 5.482, 7.0], [4.316, 8.471, 7.0], [6.905, 0.997, 7.0]]}, "structure_after_dft": {"cell_A": [[12.083, 0.0, 0.0], [-6.042, 10.465, 0.0], [0.0, 0.0, 33.656]], "symbols": ["Se", "In", "Se", "In", "Se", "Se", "In", "Se", "In", "Se", "Se", "In", "Se", "In", "Se", "Se", "In", "Se", "In", "Se", "Se", "In", "Se", "In", "Se", "Se", "In", "Se", "In", "Se", "Se", "In", "Se", "In", "Se", "Se", "In", "Se", "In", "Se", "Se", "In", "Se", "In", "Se", "Bi", "Bi", "Bi", "Bi", "Bi", "Bi", "Bi", "Bi", "Bi", "Bi", "Bi", "Bi", "Bi", "Bi", "Bi", "Bi", "Bi", "Bi", "Bi", "Bi", "Bi", "Bi", "Bi", "Bi", "Bi", "Bi", "Bi", "Bi", "Bi", "Bi", "Bi", "Bi", "Bi", "Bi", "Bi", "Bi", "Bi", "Bi", "Bi", "Bi", "Bi", "Bi"], "positions_A": [[10.173, 0.335, 26.643], [10.164, 2.672, 25.436], [10.195, 2.649, 22.909], [12.205, 1.46, 21.217], [10.158, 0.365, 19.848], [8.152, 3.842, 26.655], [8.185, 6.18, 25.445], [8.153, 6.173, 22.92], [10.182, 4.997, 21.341], [8.156, 3.906, 19.927], [6.157, 7.35, 26.643], [6.151, 9.67, 25.397], [6.158, 9.628, 22.863], [8.214, 8.496, 21.238], [6.201, 7.358, 19.865], [14.215, 0.354, 26.621], [14.213, 2.679, 25.387], [14.221, 2.652, 22.857], [16.243, 1.516, 21.17], [14.233, 0.335, 19.841], [12.202, 3.812, 26.653], [12.215, 6.145, 25.444], [12.221, 6.17, 22.918], [14.196, 4.962, 21.216], [12.142, 3.798, 19.924], [10.207, 7.337, 26.663], [10.188, 9.647, 25.401], [10.209, 9.666, 22.872], [12.253, 8.506, 21.244], [10.249, 7.303, 19.947], [18.25, 0.345, 26.622], [18.246, 2.67, 25.389], [18.233, 2.685, 22.859], [20.247, 1.545, 21.212], [18.267, 0.349, 19.844], [16.231, 3.838, 26.613], [16.255, 6.166, 25.392], [16.203, 6.177, 22.86], [18.197, 5.034, 21.229], [16.216, 3.845, 19.833], [14.243, 7.316, 26.643], [14.214, 9.629, 25.397], [14.245, 9.668, 22.864], [16.229, 8.49, 21.163], [14.218, 7.28, 19.861], [-0.008, -0.009, 16.777], [4.311, 1.497, 16.824], [0.899, 4.537, 16.738], [-2.639, 7.483, 16.71], [8.67, 2.944, 16.733], [5.165, 5.986, 16.774], [1.74, 8.993, 16.768], [2.611, 6.528, 15.142], [6.848, 7.978, 15.139], [9.522, 0.467, 15.131], [6.037, 3.472, 15.207], [-0.866, 9.499, 15.19], [1.739, 1.995, 15.203], [-1.714, 4.981, 15.16], [4.316, 8.471, 12.704], [-3.452, 9.966, 12.704], [-0.863, 2.492, 12.704], [7.768, 5.482, 12.704], [6.905, 0.997, 12.704], [3.452, 3.986, 12.704], [0.0, 6.976, 12.704], [0.863, 4.485, 11.122], [5.179, 5.98, 11.122], [1.726, 8.97, 11.122], [4.316, 1.495, 11.122], [-2.589, 7.475, 11.122], [0.0, 0.0, 11.122], [8.631, 2.99, 11.122], [2.589, 6.478, 8.665], [6.905, 7.973, 8.665], [9.494, 0.498, 8.665], [6.042, 3.488, 8.665], [-0.863, 9.468, 8.665], [1.726, 1.993, 8.665], [-1.726, 4.983, 8.665], [-0.863, 2.492, 7.069], [3.452, 3.986, 7.069], [0.0, 6.976, 7.069], [-3.452, 9.966, 7.069], [7.768, 5.482, 7.069], [4.316, 8.471, 7.069], [6.905, 0.997, 7.069]]}}, {"contact_thickness": "8 planes", "contact_strains": [0.0105, 0.0105], "area_A2": 126.45, "weight": 0.5, "values": {"electron_barrier_eV": -0.432, "hole_barrier_eV": 1.97, "work_function_of_slab_underside_eV": 4.204, "vacuum_level_change_on_adding_sheet_eV": -0.416, "rigid_work_of_separation_J_per_m2": 0.334, "spacing_between_outer_planes_A": 3.135}, "largest_force_eV_per_A": 0.005, "structure_from_learned_potential": {"cell_A": [[12.083, 0.0, 0.0], [-6.042, 10.465, 0.0], [0.0, 0.0, 37.718]], "symbols": ["Se", "In", "Se", "In", "Se", "Se", "In", "Se", "In", "Se", "Se", "In", "Se", "In", "Se", "Se", "In", "Se", "In", "Se", "Se", "In", "Se", "In", "Se", "Se", "In", "Se", "In", "Se", "Se", "In", "Se", "In", "Se", "Se", "In", "Se", "In", "Se", "Se", "In", "Se", "In", "Se", "Bi", "Bi", "Bi", "Bi", "Bi", "Bi", "Bi", "Bi", "Bi", "Bi", "Bi", "Bi", "Bi", "Bi", "Bi", "Bi", "Bi", "Bi", "Bi", "Bi", "Bi", "Bi", "Bi", "Bi", "Bi", "Bi", "Bi", "Bi", "Bi", "Bi", "Bi", "Bi", "Bi", "Bi", "Bi", "Bi", "Bi", "Bi", "Bi", "Bi", "Bi", "Bi", "Bi", "Bi", "Bi", "Bi", "Bi", "Bi", "Bi", "Bi", "Bi", "Bi", "Bi", "Bi", "Bi", "Bi"], "positions_A": [[10.19, 0.333, 30.68], [10.183, 2.677, 29.489], [10.197, 2.637, 26.968], [12.219, 1.457, 25.263], [10.168, 0.364, 23.897], [8.168, 3.837, 30.712], [8.2, 6.173, 29.501], [8.166, 6.194, 26.981], [10.197, 4.995, 25.455], [8.184, 3.916, 24.002], [6.17, 7.349, 30.684], [6.169, 9.668, 29.434], [6.172, 9.641, 26.904], [8.232, 8.504, 25.284], [6.219, 7.359, 23.917], [14.231, 0.355, 30.662], [14.227, 2.682, 29.429], [14.235, 2.656, 26.904], [16.258, 1.517, 25.239], [14.253, 0.337, 23.888], [12.222, 3.816, 30.707], [12.222, 6.148, 29.496], [12.256, 6.168, 26.975], [14.214, 4.954, 25.261], [12.142, 3.803, 23.996], [10.219, 7.338, 30.718], [10.2, 9.644, 29.443], [10.226, 9.67, 26.919], [12.271, 8.507, 25.291], [10.265, 7.286, 24.022], [18.263, 0.343, 30.664], [18.261, 2.67, 29.435], [18.249, 2.687, 26.91], [20.254, 1.545, 25.257], [18.275, 0.352, 23.89], [16.247, 3.837, 30.659], [16.267, 6.163, 29.432], [16.228, 6.179, 26.904], [18.212, 5.037, 25.285], [16.236, 3.841, 23.884], [14.256, 7.318, 30.682], [14.224, 9.632, 29.433], [14.256, 9.663, 26.904], [16.244, 8.49, 25.212], [14.234, 7.275, 23.911], [-0.021, -0.011, 20.886], [4.306, 1.494, 20.915], [0.873, 4.518, 20.838], [-2.632, 7.485, 20.817], [8.64, 2.956, 20.838], [5.155, 5.99, 20.886], [1.733, 8.984, 20.879], [2.597, 6.522, 19.275], [6.842, 7.977, 19.275], [9.507, 0.47, 19.266], [6.018, 3.481, 19.319], [-0.865, 9.497, 19.305], [1.725, 1.985, 19.317], [-1.733, 4.98, 19.275], [4.316, 8.471, 16.793], [-3.452, 9.966, 16.793], [-0.863, 2.492, 16.793], [7.768, 5.482, 16.793], [6.905, 0.997, 16.793], [3.452, 3.986, 16.793], [0.0, 6.976, 16.793], [0.863, 4.485, 15.211], [5.179, 5.98, 15.211], [1.726, 8.97, 15.211], [4.316, 1.495, 15.211], [-2.589, 7.475, 15.211], [0.0, 0.0, 15.211], [8.631, 2.99, 15.211], [2.589, 6.478, 12.716], [6.905, 7.973, 12.716], [9.494, 0.498, 12.716], [6.042, 3.488, 12.716], [-0.863, 9.468, 12.716], [1.726, 1.993, 12.716], [-1.726, 4.983, 12.716], [-0.863, 2.492, 11.139], [3.452, 3.986, 11.139], [0.0, 6.976, 11.139], [-3.452, 9.966, 11.139], [7.768, 5.482, 11.139], [4.316, 8.471, 11.139], [6.905, 0.997, 11.139], [0.863, 4.485, 8.59], [5.179, 5.98, 8.59], [1.726, 8.97, 8.59], [4.316, 1.495, 8.59], [-2.589, 7.475, 8.59], [0.0, 0.0, 8.59], [8.631, 2.99, 8.59], [9.494, 0.498, 7.0], [1.726, 1.993, 7.0], [-1.726, 4.983, 7.0], [6.905, 7.973, 7.0], [6.042, 3.488, 7.0], [2.589, 6.478, 7.0], [-0.863, 9.468, 7.0]]}, "structure_after_dft": {"cell_A": [[12.083, 0.0, 0.0], [-6.042, 10.465, 0.0], [0.0, 0.0, 37.718]], "symbols": ["Se", "In", "Se", "In", "Se", "Se", "In", "Se", "In", "Se", "Se", "In", "Se", "In", "Se", "Se", "In", "Se", "In", "Se", "Se", "In", "Se", "In", "Se", "Se", "In", "Se", "In", "Se", "Se", "In", "Se", "In", "Se", "Se", "In", "Se", "In", "Se", "Se", "In", "Se", "In", "Se", "Bi", "Bi", "Bi", "Bi", "Bi", "Bi", "Bi", "Bi", "Bi", "Bi", "Bi", "Bi", "Bi", "Bi", "Bi", "Bi", "Bi", "Bi", "Bi", "Bi", "Bi", "Bi", "Bi", "Bi", "Bi", "Bi", "Bi", "Bi", "Bi", "Bi", "Bi", "Bi", "Bi", "Bi", "Bi", "Bi", "Bi", "Bi", "Bi", "Bi", "Bi", "Bi", "Bi", "Bi", "Bi", "Bi", "Bi", "Bi", "Bi", "Bi", "Bi", "Bi", "Bi", "Bi", "Bi", "Bi"], "positions_A": [[10.189, 0.336, 30.687], [10.181, 2.672, 29.479], [10.208, 2.65, 26.953], [12.218, 1.462, 25.264], [10.173, 0.364, 23.897], [8.168, 3.842, 30.698], [8.2, 6.18, 29.486], [8.169, 6.173, 26.962], [10.198, 4.997, 25.382], [8.173, 3.903, 23.97], [6.172, 7.349, 30.687], [6.167, 9.669, 29.442], [6.174, 9.628, 26.91], [8.227, 8.496, 25.279], [6.214, 7.357, 23.911], [14.23, 0.354, 30.666], [14.229, 2.679, 29.434], [14.235, 2.653, 26.904], [16.257, 1.515, 25.219], [14.246, 0.337, 23.888], [12.217, 3.814, 30.697], [12.23, 6.147, 29.486], [12.235, 6.171, 26.962], [14.212, 4.963, 25.264], [12.16, 3.8, 23.97], [10.221, 7.337, 30.704], [10.203, 9.648, 29.444], [10.223, 9.665, 26.916], [12.267, 8.505, 25.288], [10.262, 7.304, 23.988], [18.264, 0.346, 30.667], [18.26, 2.67, 29.435], [18.249, 2.684, 26.906], [20.261, 1.543, 25.258], [18.28, 0.349, 23.89], [16.247, 3.839, 30.66], [16.268, 6.166, 29.439], [16.221, 6.177, 26.908], [18.215, 5.032, 25.274], [16.232, 3.845, 23.882], [14.256, 7.318, 30.688], [14.228, 9.631, 29.442], [14.258, 9.667, 26.91], [16.244, 8.49, 25.213], [14.234, 7.281, 23.908], [-0.009, -0.016, 20.801], [4.31, 1.492, 20.851], [0.897, 4.531, 20.765], [-2.642, 7.477, 20.742], [8.666, 2.939, 20.762], [5.164, 5.983, 20.797], [1.74, 8.987, 20.794], [2.608, 6.52, 19.165], [6.85, 7.972, 19.162], [9.52, 0.463, 19.154], [6.036, 3.467, 19.23], [-0.868, 9.492, 19.217], [1.739, 1.99, 19.227], [-1.717, 4.977, 19.19], [4.316, 8.471, 16.749], [-3.452, 9.966, 16.749], [-0.863, 2.492, 16.749], [7.768, 5.482, 16.749], [6.905, 0.997, 16.749], [3.452, 3.986, 16.749], [0.0, 6.976, 16.749], [0.863, 4.485, 15.159], [5.179, 5.98, 15.159], [1.726, 8.97, 15.159], [4.316, 1.495, 15.159], [-2.589, 7.475, 15.159], [0.0, 0.0, 15.159], [8.631, 2.99, 15.159], [2.589, 6.478, 12.752], [6.905, 7.973, 12.752], [9.494, 0.498, 12.752], [6.042, 3.488, 12.752], [-0.863, 9.468, 12.752], [1.726, 1.993, 12.752], [-1.726, 4.983, 12.752], [-0.863, 2.492, 11.164], [3.452, 3.986, 11.164], [0.0, 6.976, 11.164], [-3.452, 9.966, 11.164], [7.768, 5.482, 11.164], [4.316, 8.471, 11.164], [6.905, 0.997, 11.164], [0.863, 4.485, 8.727], [5.179, 5.98, 8.727], [1.726, 8.97, 8.727], [4.316, 1.495, 8.727], [-2.589, 7.475, 8.727], [0.0, 0.0, 8.727], [8.631, 2.99, 8.727], [9.494, 0.498, 7.13], [1.726, 1.993, 7.13], [-1.726, 4.983, 7.13], [6.905, 7.973, 7.13], [6.042, 3.488, 7.13], [2.589, 6.478, 7.13], [-0.863, 9.468, 7.13]]}}], "notes_on_the_results": {"known_limit": "For monolayer α-In₂Se₃ (octahedral In down) on Bi(0001), the barriers depend on where in the sheet its HSE06 edges are lined up. If r²SCAN+rVV10's potential is read at the face that is away from the contact, in place of the innermost atoms, the electron barrier is about 0.20 eV higher, and the hole barrier as much lower, which is 13% of the sheet's gap. Which reading is the better is untested here, so that is an uncertainty, and not a correction. Both come from the same runs of our DFT code, and differ because the contact doesn't shift the potential evenly through the sheet.", "notes": ["the sheet is polar, so its ionisation energy and affinity are those of the side that faces the contact; on the free sheet's far side the vacuum level differs from that side's by −1.36 eV, in r²SCAN", "in the slab's own method the sheet's conduction edge lies at −0.55 eV from the Fermi level, so with 0.1 eV of smearing electrons enter that band and hold the Fermi level there; the electron barrier uses HSE06's edge with its spin–orbit shift, which lies at +0.13 eV from that one"]}, "run_times": ["starting structure from the learned potential PET-MAD, 2 runs (87 to 101 atoms): 24 to 54 s each on 16 vCPUs (AMD EPYC, Intel Xeon).", "r²SCAN+rVV10 relaxation in our DFT code (87 atoms): 613 s on 16 vCPUs (AMD EPYC).", "r²SCAN+rVV10 single point in our DFT code, 2 runs (87 to 101 atoms): 138 to 195 s each on 60 vCPUs (AMD EPYC).", "r²SCAN+rVV10 single points on the whole and its two parts in our DFT code (87 atoms): 435 s on 16 vCPUs (Intel Xeon).", "r²SCAN+rVV10 relaxation in our DFT code (101 atoms): 367 s on 60 vCPUs (AMD EPYC).", "r²SCAN+rVV10 single points on the whole and its two parts in our DFT code (101 atoms): 258 s on 60 vCPUs (AMD EPYC)."]}